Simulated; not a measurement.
{"material": "SrTiO₃/KNbO₃ on SrTiO₃(001)", "family": "junctions of perovskite oxides", "design": {"substrate": "SrTiO3", "face": "001", "first": "SrTiO3", "second": "KNbO3"}, "junction": "SrTiO₃/KNbO₃ on SrTiO₃(001)", "structure": "perovskite", "substrate": "SrTiO₃", "face": "(001)", "method": {"program": "dft", "version": "0.2.0 for most permittivities and relaxations of superlattices", "settings": "PAW at 520 eV. Each layer is relaxed in r²SCAN as a strained bulk crystal. Its band edges are those of a dielectric-dependent hybrid, which is PBE0 with its share of exact exchange set once to the inverse of the layer's electronic permittivity in r²SCAN. r²SCAN adds the shifts from a finer k-mesh and from spin–orbit coupling. The potentials at the atoms of an r²SCAN superlattice line up the two layers, whose middles are held while the interfaces relax, and the barriers are the mean of its two interfaces'."}, "check_against_measurements": {"summary": "The barrier for holes was compared with five measured junctions (Schafranek et al., 2011; Treske et al., 2015; Baniecki et al., 2017; Kim et al., 2019; Hoffmann et al., 2026), which are too few for a verdict. Two of the five are photoemission values that their authors think 0.3 and 0.4 eV too small, and two more junctions were left out since laboratories disagree. Its mean error was 0.58 eV in a value, more than the measured values' mean size of 0.34 eV, and 0.43 eV in a change between two junctions, which beats predicting no change (0.73 eV) only through one of the five. Two barriers calculated as 1.1 eV were measured as 0.16 and 0.30 eV, and one calculated as −0.54 eV as 0.15 eV. HSE06, which hadn't been chosen beforehand, did better on the same five, with 0.37 eV in a value and 0.16 eV in a change. The barrier for electrons did worse than predicting no change, with a mean error of 1.2 eV on six junctions, whose values were derived from valence offsets and gaps, or from tunnelling fits that their authors call underestimates (Kim et al., 2017 and 2019; Cho et al., 2021). Alloys and the gaps are unchecked.", "properties": {"barrier for holes": {"bar": "missed, with too few cases, an error in a change of 0.43 eV, against a bar of 0.35 and 0.73 for predicting no change, and an error in a value of 0.58 eV, against a bar of 0.17", "least_change_taken_as_resolved": "0.75 eV"}}, "failed": {"barrier for electrons": "an error in a change of 0.83 eV, against a bar of 0.13 and 0.27 for predicting no change"}}, "warnings": "An alloy is one small ordered cell, the interfaces are undoped, and the atoms don't vibrate. Whether a layer could be grown, or would relax its strain, separate or take another structure, is untested. Each bulk layer keeps a centre of inversion, so a ferroelectric is calculated unpolarised. The superlattice's free planes can polarise. In five junctions with a titanate, barring their moves in the plane changed the r²SCAN line-up by up to 0.05 eV. Relaxed in the DFT code's r²SCAN, eleven alloys' lattice constants lay from 0.1% below to 0.8% above the interpolated ones, so an alloy's strains can be out by that much. Two B cations in equal amounts are in rock-salt order, whose gap may be far from a random alloy's. The layers share an AO plane at one interface and a BO₂ plane at the other, and the barriers are the mean of the two. Those planes leave no charge even where the cations' valences differ, so any electron gas is left out.", "definitions": "The barrier for electrons is the second layer's conduction edge less the first's, and that for holes is the first's valence edge less the second's. Of the four methods, the last is the result, and the only one that the check against measurements speaks of. The substrate only sets the lattice in the plane. Strain is positive under tension, against a lattice that in an alloy is interpolated linearly between calculated ones.", "barriers_from_the_first_layer_into_the_second_eV": {"r²SCAN": {"electrons": -0.542, "holes": 0.239}, "HSE06": {"electrons": -0.743, "holes": 0.253}, "dielectric-dependent hybrid": {"electrons": -0.679, "holes": 0.25}, "that hybrid with spin–orbit coupling": {"electrons": -0.708, "holes": 0.245}}, "calculated_alignment": "staggered (type II)", "layers": [{"material": "SrTiO₃", "is_an_ordered_model_of_an_alloy": false, "strains_along_the_cell_vectors_in_the_plane_percent": [0.0, 0.0], "principal_strains_in_the_plane_percent": [0.0, 0.0], "strain_along_the_growth_percent": -0.07, "mean_bonds_A": {"Ti–O": 1.955}, "mean_B_O_B_angles_degrees": {"in the plane": 174.8, "across the plane": 172.7}, "electronic_permittivity_r2scan": 5.65, "share_of_exact_exchange": 0.177, "orbitals_of_the_edges_r2scan": {"valence": {"O 2p": 0.995, "Ti 3d": 0.005}, "conduction": {"Ti 3d": 1.0}}, "gap_eV": {"r²SCAN": 2.306, "HSE06": 3.384, "dielectric-dependent hybrid": 3.457, "that hybrid with spin–orbit coupling": 3.447}, "structure_before_relaxing_A": {"symbols": ["O", "O", "O", "O", "O", "O", "O", "O", "O", "O", "O", "O", "Ti", "Ti", "Ti", "Ti", "Sr", "Sr", "Sr", "Sr"], "cell": [[5.524, 0.0, 0.0], [0.0, 5.524, 0.0], [0.0, 0.0, 7.812]], "positions": [[1.2429, 1.5191, -0.195303], [4.0049, 1.2429, 0.195303], [1.5191, 4.2811, -0.195303], [4.2811, 4.0049, 0.195303], [0.276196, 0.0, 1.953], [2.485804, 2.762, 1.953], [1.2429, 1.5191, 4.101303], [4.0049, 1.2429, 3.710697], [1.5191, 4.2811, 4.101303], [4.2811, 4.0049, 3.710697], [-0.276196, 0.0, 5.859], [3.038196, 2.762, 5.859], [0.0, 0.0, 0.0], [2.762, 2.762, 0.0], [0.0, 0.0, 3.906], [2.762, 2.762, 3.906], [2.762, 0.0, 1.953], [0.0, 2.762, 1.953], [2.762, 0.0, 5.859], [0.0, 2.762, 5.859]]}, "structure_after_relaxing_A": {"symbols": ["O", "O", "O", "O", "O", "O", "O", "O", "O", "O", "O", "O", "Ti", "Ti", "Ti", "Ti", "Sr", "Sr", "Sr", "Sr"], "cell": [[5.524, 0.0, 0.0], [0.0, 5.524, 0.0], [0.0, 0.0, 7.806598]], "positions": [[1.380011, 1.382032, 7.718395], [4.142011, 1.379968, 0.088204], [1.381989, 4.144032, 7.718395], [4.143989, 4.141968, 0.088204], [0.123908, 0.000296, 1.95165], [2.638092, 2.762296, 1.95165], [1.380011, 1.382032, 3.991503], [4.142011, 1.379968, 3.815095], [1.381989, 4.144032, 3.991503], [4.143989, 4.141968, 3.815095], [5.400092, -0.000296, 5.854949], [2.885908, 2.761704, 5.854949], [0.0, -0.0, -0.0], [2.762, 2.762, -0.0], [0.0, -0.0, 3.903299], [2.762, 2.762, 3.903299], [2.764419, -0.000317, 1.95165], [-0.002419, 2.761683, 1.95165], [2.759581, 0.000317, 5.854949], [0.002419, 2.762317, 5.854949]]}}, {"material": "KNbO₃", "is_an_ordered_model_of_an_alloy": false, "strains_along_the_cell_vectors_in_the_plane_percent": [-2.26, -2.26], "principal_strains_in_the_plane_percent": [-2.26, -2.26], "strain_along_the_growth_percent": 0.91, "mean_bonds_A": {"Nb–O": 1.974}, "mean_B_O_B_angles_degrees": {"in the plane": 179.7, "across the plane": 179.9}, "electronic_permittivity_r2scan": 5.63, "share_of_exact_exchange": 0.178, "orbitals_of_the_edges_r2scan": {"valence": {"O 2p": 0.999}, "conduction": {"Nb 4d": 1.0}}, "gap_eV": {"r²SCAN": 2.002, "HSE06": 2.894, "dielectric-dependent hybrid": 3.028, "that hybrid with spin–orbit coupling": 2.983}, "structure_before_relaxing_A": {"symbols": ["O", "O", "O", "O", "O", "O", "O", "O", "O", "O", "O", "O", "Nb", "Nb", "Nb", "Nb", "K", "K", "K", "K"], "cell": [[5.524, 0.0, 0.0], [0.0, 5.524, 0.0], [0.0, 0.0, 8.102603]], "positions": [[1.2429, 1.5191, -0.202594], [4.0049, 1.2429, 0.202594], [1.5191, 4.2811, -0.202594], [4.2811, 4.0049, 0.202594], [0.276161, 0.0, 2.025651], [2.485839, 2.762, 2.025651], [1.2429, 1.5191, 4.253895], [4.0049, 1.2429, 3.848708], [1.5191, 4.2811, 4.253895], [4.2811, 4.0049, 3.848708], [-0.276161, 0.0, 6.076952], [3.038161, 2.762, 6.076952], [0.0, 0.0, 0.0], [2.762, 2.762, 0.0], [0.0, 0.0, 4.051302], [2.762, 2.762, 4.051302], [2.762, 0.0, 2.025651], [0.0, 2.762, 2.025651], [2.762, 0.0, 6.076952], [0.0, 2.762, 6.076952]]}, "structure_after_relaxing_A": {"symbols": ["O", "O", "O", "O", "O", "O", "O", "O", "O", "O", "O", "O", "Nb", "Nb", "Nb", "Nb", "K", "K", "K", "K"], "cell": [[5.524, 0.0, 0.0], [0.0, 5.524, 0.0], [0.0, 0.0, 8.064634]], "positions": [[1.378053, 1.383935, 8.0637], [4.140053, 1.378065, 0.000934], [1.383947, 4.145935, 8.0637], [4.145947, 4.140065, 0.000934], [0.001094, 0.00026, 2.016159], [2.760906, 2.76226, 2.016159], [1.378053, 1.383935, 4.033251], [4.140053, 1.378065, 4.031383], [1.383947, 4.145935, 4.033251], [4.145947, 4.140065, 4.031383], [5.522906, -0.00026, 6.048476], [2.763094, 2.76174, 6.048476], [0.0, -0.0, 0.0], [2.762, 2.762, 0.0], [0.0, -0.0, 4.032317], [2.762, 2.762, 4.032317], [2.762119, 2.6e-05, 2.016159], [-0.000119, 2.762026, 2.016159], [2.761881, -2.6e-05, 6.048476], [0.000119, 2.761974, 6.048476]]}}], "superlattice": {"thicknesses_A": {"KNbO₃": 22.2, "SrTiO₃": 25.4}, "atoms_held": [1, 3, 6, 8, 11, 14, 17, 20, 23, 26, 29, 31, 34, 36, 39, 42, 45, 48, 51, 53, 56, 59, 63, 66, 70, 73, 76, 79, 82, 85, 89, 92, 95, 98, 102, 105, 108, 111, 115, 118], "structure_before_relaxing_A": {"symbols": ["O", "O", "O", "O", "O", "O", "O", "O", "O", "O", "O", "O", "O", "O", "O", "O", "O", "O", "O", "O", "O", "O", "O", "O", "O", "O", "O", "O", "O", "O", "O", "O", "O", "Nb", "Nb", "Nb", "Nb", "Nb", "Nb", "Nb", "Nb", "Nb", "Nb", "Nb", "K", "K", "K", "K", "K", "K", "K", "K", "K", "K", "K", "O", "O", "O", "O", "O", "O", "O", "O", "O", "O", "O", "O", "O", "O", "O", "O", "O", "O", "O", "O", "O", "O", "O", "O", "O", "O", "O", "O", "O", "O", "O", "O", "O", "O", "O", "O", "O", "O", "O", "Ti", "Ti", "Ti", "Ti", "Ti", "Ti", "Ti", "Ti", "Ti", "Ti", "Ti", "Ti", "Ti", "Sr", "Sr", "Sr", "Sr", "Sr", "Sr", "Sr", "Sr", "Sr", "Sr", "Sr", "Sr", "Sr"], "cell": [[5.524, 0.0, 0.0], [0.0, 5.524, 0.0], [0.0, 0.0, 47.549187]], "positions": [[1.378053, 1.383935, 47.548253], [1.378053, 1.383935, 8.0637], [1.378053, 1.383935, 16.128334], [4.140053, 1.378065, 8.065568], [4.140053, 1.378065, 16.130202], [1.383947, 4.145935, 47.548253], [1.383947, 4.145935, 8.0637], [1.383947, 4.145935, 16.128334], [4.145947, 4.140065, 8.065568], [4.145947, 4.140065, 16.130202], [0.001094, 0.00026, 2.016159], [0.001094, 0.00026, 10.080793], [0.001094, 0.00026, 18.145427], [2.760906, 2.76226, 2.016159], [2.760906, 2.76226, 10.080793], [2.760906, 2.76226, 18.145427], [1.378053, 1.383935, 4.033251], [1.378053, 1.383935, 12.097885], [1.378053, 1.383935, 20.162519], [4.140053, 1.378065, 4.031383], [4.140053, 1.378065, 12.096017], [4.140053, 1.378065, 20.160651], [1.383947, 4.145935, 4.033251], [1.383947, 4.145935, 12.097885], [1.383947, 4.145935, 20.162519], [4.145947, 4.140065, 4.031383], [4.145947, 4.140065, 12.096017], [4.145947, 4.140065, 20.160651], [5.522906, 5.52374, 6.048476], [5.522906, 5.52374, 14.11311], [2.763094, 2.76174, 6.048476], [2.763094, 2.76174, 14.11311], [2.763094, 2.76174, 22.177744], [0.0, 0.0, -0.0], [0.0, 0.0, 8.064634], [0.0, 0.0, 16.129268], [2.762, 2.762, 8.064634], [2.762, 2.762, 16.129268], [0.0, 0.0, 4.032317], [0.0, 0.0, 12.096951], [0.0, 0.0, 20.161585], [2.762, 2.762, 4.032317], [2.762, 2.762, 12.096951], [2.762, 2.762, 20.161585], [2.762119, 2.6e-05, 2.016159], [2.762119, 2.6e-05, 10.080793], [2.762119, 2.6e-05, 18.145427], [5.523881, 2.762026, 2.016159], [5.523881, 2.762026, 10.080793], [5.523881, 2.762026, 18.145427], [2.761881, 5.523974, 6.048476], [2.761881, 5.523974, 14.11311], [0.000119, 2.761974, 6.048476], [0.000119, 2.761974, 14.11311], [0.000119, 2.761974, 22.177744], [1.380011, 1.382032, 24.04119], [1.380011, 1.382032, 31.847788], [1.380011, 1.382032, 39.654386], [4.142011, 1.379968, 24.217597], [4.142011, 1.379968, 32.024195], [4.142011, 1.379968, 39.830793], [4.142011, 1.379968, 0.088204], [1.381989, 4.144032, 24.04119], [1.381989, 4.144032, 31.847788], [1.381989, 4.144032, 39.654386], [4.143989, 4.141968, 24.217597], [4.143989, 4.141968, 32.024195], [4.143989, 4.141968, 39.830793], [4.143989, 4.141968, 0.088204], [0.123908, 0.000296, 26.081043], [0.123908, 0.000296, 33.887641], [0.123908, 0.000296, 41.694239], [2.638092, 2.762296, 26.081043], [2.638092, 2.762296, 33.887641], [2.638092, 2.762296, 41.694239], [1.380011, 1.382032, 28.120896], [1.380011, 1.382032, 35.927494], [1.380011, 1.382032, 43.734092], [4.142011, 1.379968, 27.944488], [4.142011, 1.379968, 35.751086], [4.142011, 1.379968, 43.557684], [1.381989, 4.144032, 28.120896], [1.381989, 4.144032, 35.927494], [1.381989, 4.144032, 43.734092], [4.143989, 4.141968, 27.944488], [4.143989, 4.141968, 35.751086], [4.143989, 4.141968, 43.557684], [5.400092, 5.523704, 22.177744], [5.400092, 5.523704, 29.984342], [5.400092, 5.523704, 37.79094], [5.400092, 5.523704, 45.597538], [2.885908, 2.761704, 29.984342], [2.885908, 2.761704, 37.79094], [2.885908, 2.761704, 45.597538], [0.0, 0.0, 24.129393], [0.0, 0.0, 31.935991], [0.0, 0.0, 39.742589], [2.762, 2.762, 24.129393], [2.762, 2.762, 31.935991], [2.762, 2.762, 39.742589], [2.762, 2.762, -0.0], [0.0, 0.0, 28.032692], [0.0, 0.0, 35.83929], [0.0, 0.0, 43.645888], [2.762, 2.762, 28.032692], [2.762, 2.762, 35.83929], [2.762, 2.762, 43.645888], [2.764419, 5.523683, 26.081043], [2.764419, 5.523683, 33.887641], [2.764419, 5.523683, 41.694239], [5.521581, 2.761683, 26.081043], [5.521581, 2.761683, 33.887641], [5.521581, 2.761683, 41.694239], [2.759581, 0.000317, 22.177744], [2.759581, 0.000317, 29.984342], [2.759581, 0.000317, 37.79094], [2.759581, 0.000317, 45.597538], [0.002419, 2.762317, 29.984342], [0.002419, 2.762317, 37.79094], [0.002419, 2.762317, 45.597538]]}, "structure_after_relaxing_A": {"symbols": ["O", "O", "O", "O", "O", "O", "O", "O", "O", "O", "O", "O", "O", "O", "O", "O", "O", "O", "O", "O", "O", "O", "O", "O", "O", "O", "O", "O", "O", "O", "O", "O", "O", "Nb", "Nb", "Nb", "Nb", "Nb", "Nb", "Nb", "Nb", "Nb", "Nb", "Nb", "K", "K", "K", "K", "K", "K", "K", "K", "K", "K", "K", "O", "O", "O", "O", "O", "O", "O", "O", "O", "O", "O", "O", "O", "O", "O", "O", "O", "O", "O", "O", "O", "O", "O", "O", "O", "O", "O", "O", "O", "O", "O", "O", "O", "O", "O", "O", "O", "O", "O", "Ti", "Ti", "Ti", "Ti", "Ti", "Ti", "Ti", "Ti", "Ti", "Ti", "Ti", "Ti", "Ti", "Sr", "Sr", "Sr", "Sr", "Sr", "Sr", "Sr", "Sr", "Sr", "Sr", "Sr", "Sr", "Sr"], "cell": [[5.524, 0.0, 0.0], [0.0, 5.524, 0.0], [0.0, 0.0, 47.549187]], "positions": [[1.38801, 1.388873, 47.452855], [1.378053, 1.383935, 8.0637], [1.390652, 1.370906, 16.122816], [4.140053, 1.378065, 8.065568], [4.153136, 1.389467, 16.129438], [1.39196, 4.133481, 47.452684], [1.383947, 4.145935, 8.0637], [1.371993, 4.132251, 16.124217], [4.145947, 4.140065, 8.065568], [4.134667, 4.150792, 16.127487], [0.018222, -0.002084, 2.011357], [0.001094, 0.00026, 10.080793], [0.007952, -0.001831, 18.14014], [2.746025, 2.759959, 2.025001], [2.760906, 2.76226, 10.080793], [2.756609, 2.760899, 18.140441], [1.375902, 1.376886, 4.035658], [1.378053, 1.383935, 12.097885], [1.27653, 1.485654, 20.171873], [4.145619, 1.374603, 4.022679], [4.140053, 1.378065, 12.096017], [3.99978, 1.233047, 20.185316], [1.378079, 4.146399, 4.035754], [1.383947, 4.145935, 12.097885], [1.528413, 4.28575, 20.209917], [4.147688, 4.144459, 4.02265], [4.145947, 4.140065, 12.096017], [4.256223, 4.030083, 20.148838], [5.520156, 5.523244, 6.046589], [5.522906, 5.52374, 14.11311], [2.76503, 2.761287, 6.057727], [2.763094, 2.76174, 14.11311], [2.786979, 2.758987, 22.127853], [-0.003005, -0.002752, 0.080614], [0.0, 0.0, 8.064634], [0.001313, -0.001036, 16.128172], [2.762, 2.762, 8.064634], [2.762554, 2.761044, 16.127507], [0.000463, -0.001268, 4.085915], [0.0, 0.0, 12.096951], [0.003588, -0.001985, 20.167018], [2.76044, 2.760735, 3.982759], [2.762, 2.762, 12.096951], [2.76873, 2.75989, 20.166352], [2.763494, -0.001991, 1.999575], [2.762119, 2.6e-05, 10.080793], [2.763861, -0.002666, 18.120718], [5.522223, 2.759709, 1.99963], [5.523881, 2.762026, 10.080793], [5.52546, 2.75897, 18.126737], [2.761854, 5.523361, 6.050674], [2.761881, 5.523974, 14.11311], [-0.000293, 2.76134, 6.050698], [0.000119, 2.761974, 14.11311], [0.004005, 2.761574, 22.241066], [1.422168, 1.344196, 24.125286], [1.380011, 1.382032, 31.847788], [1.36864, 1.391455, 39.659756], [4.140633, 1.371859, 24.194607], [4.142011, 1.379968, 32.024195], [4.131389, 1.367335, 39.81832], [4.131552, 1.385249, -0.037688], [1.398569, 4.152819, 24.129693], [1.381989, 4.144032, 31.847788], [1.391957, 4.154363, 39.659599], [4.11848, 4.173147, 24.189841], [4.143989, 4.141968, 32.024195], [4.155129, 4.130449, 39.818184], [4.136279, 4.128453, -0.037948], [0.071846, 0.00128, 26.086185], [0.123908, 0.000296, 33.887641], [0.097912, -0.002255, 41.686646], [2.695231, 2.762759, 26.086074], [2.638092, 2.762296, 33.887641], [2.664248, 2.760149, 41.687824], [1.353389, 1.411316, 28.10173], [1.380011, 1.382032, 35.927494], [1.400771, 1.358436, 43.692572], [4.115538, 1.350168, 27.974647], [4.142011, 1.379968, 35.751086], [4.162581, 1.397559, 43.5786], [1.416048, 4.174114, 28.103021], [1.381989, 4.144032, 35.927494], [1.36135, 4.12107, 43.692813], [4.179703, 4.109735, 27.972066], [4.143989, 4.141968, 35.751086], [4.124356, 4.159494, 43.578963], [5.497935, 5.52164, 22.127824], [5.415559, 5.522469, 29.98645], [5.400092, 5.523704, 37.79094], [5.461333, 5.522234, 45.578151], [2.873257, 2.761154, 29.986386], [2.885908, 2.761704, 37.79094], [2.82328, 2.759758, 45.593085], [0.009581, -0.001899, 24.155934], [0.0, 0.0, 31.935991], [-0.003163, -0.0011, 39.734239], [2.759461, 2.759994, 24.155373], [2.762, 2.762, 31.935991], [2.764549, 2.760922, 39.744737], [2.765608, 2.759285, 0.028677], [-0.002834, -0.000186, 28.040878], [0.0, 0.0, 35.83929], [0.004471, -0.003182, 43.626215], [2.768955, 2.761823, 28.040837], [2.762, 2.762, 35.83929], [2.758417, 2.7588, 43.651807], [2.764785, 5.520259, 26.086363], [2.764419, 5.523683, 33.887641], [2.762912, 5.522401, 41.686847], [5.525201, 2.758381, 26.059871], [5.521581, 2.761683, 33.887641], [5.523536, 2.760405, 41.686789], [2.771464, -6.2e-05, 22.292361], [2.760319, 0.003461, 29.985108], [2.759581, 0.000317, 37.79094], [2.764379, -0.004456, 45.570583], [0.004292, 2.765384, 29.981305], [0.002419, 2.762317, 37.79094], [-0.002514, 2.757491, 45.570548]]}}, "run_times": ["r²SCAN relaxation of a strained layer in the DFT code, 2 runs (20 atoms): 23 to 38 s each on 16 vCPUs (AMD EPYC).", "r²SCAN bands and permittivity of a strained layer in the DFT code (20 atoms): 263 s on 16 vCPUs (AMD EPYC).", "r²SCAN, HSE06, dielectric-dependent hybrid and spin–orbit levels of a strained layer in the DFT code, 2 runs (20 atoms): 81 to 104 s each on 16 vCPUs (AMD EPYC).", "r²SCAN relaxation of a strained layer in the DFT code, 2 runs (20 atoms): 18 to 36 s each on 16 vCPUs (AMD EPYC).", "r²SCAN bands and permittivity of a strained layer in the DFT code (20 atoms): 104 s on 16 vCPUs (Intel Xeon).", "r²SCAN relaxation of the superlattice (120 atoms): 238 s on 16 vCPUs (Intel Xeon)."]}